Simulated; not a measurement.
{"formula": "BaGeSiS4", "space_group": "P2_1/m", "property": "band gap under pressure", "method": {"name": "r²SCAN+rVV10, from cells of slightly less and more volume with the shape and atoms relaxed, at 0 K", "program": "dft", "known_error": "In our tests of r²SCAN on nine mostly stiff crystals without moments, the gap's dE/d ln V was on average 1.0 eV from the measured one and its dE/dP 7 meV per GPa, though a soft crystal's error per GPa can be many times that."}, "notes": ["The remaining notes are on the crystal's structure and ground state.", "The gap in r²SCAN+rVV10 is typically 20 to 30% too narrow, by our tests."], "caution": "Some of these results are doubtful; see the notes after them.", "structure": {"cell": {"a": 7.403, "b": 6.544, "c": 7.725, "beta": 108.06}, "sites": [["Ba", "2e", 0.012, 0.25, 0.2469], ["Ge", "2e", 0.4877, 0.25, 0.2362], ["Si", "2e", 0.309, 0.25, 0.7721], ["S", "2e", 0.072, 0.25, 0.8646], ["S", "2e", 0.585, 0.25, 0.9694], ["S", "4f", 0.2856, 0.5049, 0.5933]], "relaxed_in": "r²SCAN+rVV10", "starting_structure": "a calculated one from the Alexandria database"}, "values": {"gap_slope_with_pressure_meV_per_GPa": 25.7, "gap_slope_with_log_volume_eV": -0.72, "least_direct_gap_slope_with_log_volume_eV": -1.03, "hydrostatic_bulk_modulus_GPa": 28.0}, "ground_state": {"method": "r²SCAN+rVV10", "program": "dft", "energy_above_hull_meV_per_atom": 30, "band_gap_eV": 2.76, "magnetic_order": "none"}, "notes_on_the_results": {"notes": ["With 2% less and more volume (steps of 0.02 in ln V), and the shape and atoms relaxed, the pressure changes by +0.60 and −0.52 GPa, which is a bulk modulus of 28.0 GPa. Each 1% of volume changes a by 0.30%, b by 0.20% and c by 0.60%, and the angles too.", "The r²SCAN+rVV10 gap changes by +13 meV when squeezed and by −16 meV when stretched, so dE/d ln V is −0.72 eV and dE/dP is 25.7 meV per GPa.", "The least direct gap changes by +20 meV when squeezed and by −21 meV when stretched, so its dE/d ln V is −1.03 eV and its dE/dP is 36.9 meV per GPa.", "A slope of under 1 eV in the volume is within the method's error, so even its sign is unsure."]}, "run_times": {"this_property": ["r²SCAN+rVV10 relaxation in a fixed cell, 9 runs (14 atoms, 120 k-points): from 11 s (3 steps) to 27 s (6 steps) on 16 vCPUs (AMD EPYC), summing to 2.9 min.", "r²SCAN+rVV10 single point with band energies, 3 runs (14 atoms, bands at 51 k-points): from 9 s to 11 s (both of those: 24 k-points) on 16 vCPUs (AMD EPYC), summing to 31 s.", "Together these used 55 vCPU-minutes."]}}